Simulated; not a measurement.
{"material": "amorphous SiO₂/largely crystalline HfO₂ with an oxide layer of 75% Sn and 25% Lu", "family": "dipole layers between amorphous silica and largely crystalline hafnia", "design": {"dopant": "Lu", "codopant": "Sn", "share": 75}, "added_cations_1e14_per_cm2": {"Lu": 1.81, "Sn": 5.44}, "method": "Learned potentials made this structure. NEP89 quenched the two films, and PET-MAD relaxed them, and then, with every mass set to 25 u, melted the middle of the stack at 5000 K, held it at 3200 K for 4.5 ps, cooled it to 1400 K in 9 ps and then to 100 K, and relaxed it. r²SCAN at 500 eV (PAW, Γ point, dipole correction) then relaxed it for up to 12 steps, towards 0.12 eV/Å. Atoms tagged 0 stayed where the potentials put them, and those tagged 2 moved as one body. The undoped stacks' and crystalline oxides' values were calculated beforehand in the DFT code, with the same PAW files. A threshold shift is the vacuum step of a blank, which is the same stack with a layer of HfO₂, less this stack's.", "check_against_measurements": "This method missed its check: for six elements, differences between mean shifts were 0.32 V off, where 0.25 was allowed and predicting no change gives 0.44. That supports a large change's direction, and not its size. The other quantities are unchecked. No measured shift was compared for Lu. No measured shift was compared for Sn.", "limits": "There is no silicon channel, gate metal or fixed charge, and the layer was put at the interface by hand. The potentials have no explicit long-range electrostatics. PET-MAD's energies favour large dipoles more than r²SCAN's do, so it probably exaggerates differences between layers. The slab's free faces can set its gap. The melt's height is fixed by an assumed volume for each oxide, which the added thickness mostly repeats.", "note": "This is one small glass. Its step scatters from glass to glass by 0.6 to 1.2 V, depending on the layer, so only the mean of many is a prediction. A state's shares are as the DFT code divides it among the atoms, and another division would give other shares.", "zero_of_the_shifts": "The blank only adds HfO₂ to HfO₂, which should shift nothing, yet its vacuum step lies 0.26 ± 0.05 V from that of the stack with no layer, for an unknown cause. So the zero of these shifts is unsure by about that much, and those from the blank were mostly more negative than the measured ones. This layer's mean shift is negative from the blank and positive from the stack with no layer, so the calculation doesn't show which way it moves a threshold.", "threshold_shift_of_all_cells_V": {"mean": -0.09, "standard_error": 0.071, "cells": 122, "mean_from_the_stack_with_no_layer": 0.162}, "r2SCAN": {"vacuum_step_hafnia_less_silica_eV": -2.828, "slab_gap_eV": 1.922, "highest_filled_state_shares": {"O": 0.92, "Si": 0.03, "Hf": 0.0, "Sn": 0.0, "Lu": 0.05}, "lowest_empty_state_shares": {"O": 0.58, "Si": 0.01, "Hf": 0.08, "Sn": 0.33, "Lu": 0.0}, "threshold_shift_V": 1.126, "largest_force_left_eV_per_angstrom": 0.1, "dopants": {"Lu": {"effective_coordination_number": 4.88, "oxygen_bond_angstrom": 2.191, "share_of_its_oxygens_on_Si": 0.75, "share_of_its_oxygens_on_Hf": 0.42}, "Sn": {"effective_coordination_number": 4.54, "oxygen_bond_angstrom": 2.002, "share_of_its_oxygens_on_Si": 0.24, "share_of_its_oxygens_on_Hf": 0.76}}, "Si_O_Si_bridges": 41, "oxygens_on_one_Si": 14, "O_O_bonds": 0}, "structure_from_the_learned_potentials": {"cell_angstrom": [10.5, 10.5, 29.0], "elements": "O O O O O Si Si Si Si O Si Si O O O O O O O O Si Si O O Si Si O O O O Si O O Si Si O O Si O O Si Si Si Si O Si O O O O O O Si Si O O O Si O O O O O Si O O O O O Si O O Hf O Hf Hf Hf Hf O O O O O O O O O O O Hf O O O O O O O O O O O O O O Hf Hf Hf O O O O O Hf Hf Hf O O O O O Hf Hf Hf Hf Hf Hf O Hf O Hf Hf O O O O O Hf Hf O O Hf O O O O O Sn O O Sn Sn O O Sn O Sn O O O Sn Lu O O Lu O O O", "tags": "01101001111001001110010101100011110000111111101110000111000000000011100122111121112121122122212112121221121221212121121212212222112211112122211211111111111111111111111", "positions_angstrom": [[1.5, 6.109, 8.456], [0.108, 1.826, 11.188], [2.652, 2.485, 11.981], [9.453, 1.032, 5.129], [0.666, 6.203, 13.082], [4.208, 8.184, 6.134], [9.647, 2.476, 5.924], [0.339, 4.677, 13.426], [1.045, 10.08, 13.175], [3.317, 7.41, 12.343], [8.157, 4.694, 9.3], [3.072, 6.487, 8.323], [7.533, 4.379, 7.826], [9.982, 3.986, 12.238], [8.498, 3.562, 5.511], [2.8, 2.696, 7.448], [2.155, 1.49, 9.668], [4.778, 5.55, 15.095], [5.655, 7.379, 11.293], [9.347, 2.106, 7.487], [7.524, 4.675, 6.239], [9.328, 2.785, 11.347], [7.769, 8.031, 7.568], [4.505, 3.598, 13.507], [6.704, 9.218, 7.598], [0.061, 6.747, 8.794], [9.857, 4.548, 14.71], [3.265, 4.152, 5.364], [8.193, 6.123, 5.855], [9.105, 8.671, 5.328], [3.014, 2.933, 13.471], [5.803, 1.155, 13.195], [9.072, 0.235, 9.602], [6.814, 0.94, 11.998], [9.963, 10.041, 5.641], [0.976, 9.902, 5.121], [5.645, 8.907, 6.413], [2.952, 1.328, 8.313], [6.016, 0.843, 10.605], [10.22, 9.271, 12.631], [6.88, 6.358, 11.528], [4.131, 7.762, 11.002], [1.673, 1.476, 11.171], [5.646, 4.699, 14.045], [0.141, 7.898, 9.863], [2.338, 2.895, 5.892], [7.679, 10.068, 12.236], [3.604, 6.806, 9.813], [7.005, 5.318, 10.257], [3.351, 7.867, 7.488], [0.69, 3.065, 5.76], [9.98, 10.101, 7.263], [4.397, 5.188, 6.002], [5.1, 10.307, 9.746], [6.002, 9.162, 9.046], [6.433, 5.444, 12.865], [5.934, 4.643, 5.799], [2.359, 10.478, 5.736], [3.961, 5.355, 7.571], [3.424, 9.337, 5.314], [2.252, 0.192, 7.368], [2.692, 1.472, 5.142], [4.458, 0.77, 8.577], [8.807, 7.499, 6.461], [10.143, 7.243, 7.324], [4.354, 6.725, 5.387], [4.085, 9.378, 10.628], [9.48, 5.598, 9.194], [8.66, 3.308, 9.997], [9.003, 0.622, 8.044], [7.481, 0.161, 7.615], [4.372, 8.484, 18.248], [3.928, 5.046, 23.45], [5.078, 3.295, 23.875], [8.231, 8.602, 19.804], [8.081, 1.456, 19.682], [8.909, 10.404, 13.778], [5.319, 10.326, 18.447], [10.328, 3.305, 23.879], [1.077, 1.607, 18.469], [6.853, 6.877, 20.196], [0.838, 10.451, 16.517], [2.636, 3.302, 23.826], [6.892, 8.571, 18.113], [5.399, 5.046, 22.061], [9.272, 3.148, 19.633], [9.516, 8.453, 18.106], [5.398, 8.548, 22.058], [10.325, 10.304, 23.874], [2.946, 8.571, 19.795], [7.883, 10.302, 23.824], [7.925, 8.552, 21.867], [5.399, 1.549, 22.056], [6.799, 3.402, 20.187], [2.633, 10.299, 23.821], [8.763, 0.48, 17.878], [1.904, 9.156, 14.166], [2.677, 1.554, 21.866], [1.538, 3.439, 20.162], [2.676, 8.553, 21.862], [4.219, 5.408, 18.042], [5.075, 10.298, 23.871], [5.073, 6.796, 23.874], [1.546, 6.763, 20.253], [3.251, 4.879, 16.348], [1.264, 10.304, 22.348], [2.709, 1.536, 19.723], [7.926, 5.05, 21.869], [10.324, 6.801, 23.875], [7.974, 1.285, 15.044], [7.881, 6.805, 23.824], [6.743, 10.236, 20.111], [6.517, 3.298, 22.349], [0.247, 10.15, 18.441], [1.267, 3.305, 22.35], [9.604, 5.256, 18.206], [6.762, 5.178, 18.249], [7.928, 1.554, 21.868], [5.914, 10.43, 16.39], [7.885, 3.302, 23.826], [2.902, 5.095, 19.785], [3.926, 8.547, 23.447], [9.176, 8.551, 23.452], [8.238, 5.016, 19.748], [6.513, 6.798, 22.35], [9.179, 5.051, 23.453], [2.632, 6.803, 23.817], [3.931, 1.548, 23.45], [1.544, 8.487, 18.356], [0.322, 3.564, 18.214], [6.514, 10.3, 22.349], [0.148, 8.553, 22.062], [1.536, 10.271, 20.182], [9.496, 2.881, 16.931], [1.884, 0.052, 11.889], [1.863, 3.315, 16.629], [9.18, 1.554, 23.453], [0.261, 6.869, 18.661], [0.149, 1.557, 22.062], [2.677, 5.048, 21.864], [1.262, 6.802, 22.346], [2.268, 6.411, 15.589], [9.358, 10.303, 20.119], [0.147, 5.052, 22.06], [4.024, 10.395, 20.006], [3.568, 0.929, 17.772], [5.537, 6.878, 18.67], [9.35, 6.849, 20.119], [8.543, 9.006, 15.087], [8.638, 3.146, 15.254], [7.799, 9.774, 16.672], [4.073, 6.785, 20.132], [6.426, 1.651, 18.375], [2.131, 7.248, 13.845], [1.66, 5.284, 18.147], [5.578, 3.482, 18.406], [6.748, 3.688, 14.822], [1.813, 3.978, 13.856], [8.111, 2.033, 12.183], [2.134, 1.361, 16.373], [5.551, 1.703, 15.146], [4.71, 3.231, 16.603], [0.256, 0.804, 13.935], [9.127, 8.91, 10.784], [3.974, 3.251, 19.585], [3.185, 1.733, 14.628], [8.195, 7.217, 11.638]]}, "structure_after_r2SCAN": {"cell_angstrom": [10.5, 10.5, 29.0], "elements": "O O O O O Si Si Si Si O Si Si O O O O O O O O Si Si O O Si Si O O O O Si O O Si Si O O Si O O Si Si Si Si O Si O O O O O O Si Si O O O Si O O O O O Si O O O O O Si O O Hf O Hf Hf Hf Hf O O O O O O O O O O O Hf O O O O O O O O O O O O O O Hf Hf Hf O O O O O Hf Hf Hf O O O O O Hf Hf Hf Hf Hf Hf O Hf O Hf Hf O O O O O Hf Hf O O Hf O O O O O Sn O O Sn Sn O O Sn O Sn O O O Sn Lu O O Lu O O O", "tags": "01101001111001001110010101100011110000111111101110000111000000000011100122111121112121122122212112121221121221212121121212212222112211112122211211111111111111111111111", "positions_angstrom": [[1.5, 6.109, 8.456], [0.151, 2.066, 11.137], [2.658, 2.67, 12.036], [9.453, 1.032, 5.129], [0.555, 6.45, 12.86], [4.208, 8.184, 6.134], [9.647, 2.476, 5.924], [0.16, 4.965, 13.314], [0.933, 10.366, 13.25], [3.33, 7.543, 12.354], [8.134, 4.736, 9.289], [3.072, 6.487, 8.323], [7.533, 4.379, 7.826], [9.784, 4.139, 12.239], [8.498, 3.562, 5.511], [2.8, 2.696, 7.448], [2.241, 1.544, 9.717], [4.707, 6.06, 15.05], [5.633, 7.509, 11.208], [9.347, 2.106, 7.487], [7.524, 4.675, 6.239], [9.282, 2.873, 11.34], [7.769, 8.031, 7.568], [4.338, 3.988, 13.616], [6.704, 9.218, 7.598], [0.057, 6.753, 8.795], [9.692, 5.006, 14.616], [3.265, 4.152, 5.364], [8.193, 6.123, 5.855], [9.105, 8.671, 5.328], [2.863, 3.274, 13.497], [5.787, 1.481, 13.251], [9.081, 0.296, 9.619], [6.721, 1.018, 12.048], [9.963, 10.041, 5.641], [0.976, 9.902, 5.121], [5.645, 8.907, 6.413], [2.952, 1.328, 8.313], [5.942, 0.865, 10.662], [10.097, 9.551, 12.739], [6.851, 6.495, 11.458], [4.092, 7.834, 10.957], [1.698, 1.655, 11.19], [5.517, 5.11, 14.043], [0.084, 7.913, 9.874], [2.338, 2.895, 5.892], [7.514, 10.139, 12.407], [3.566, 6.808, 9.832], [6.997, 5.432, 10.22], [3.351, 7.867, 7.488], [0.69, 3.065, 5.76], [9.98, 10.101, 7.263], [4.397, 5.188, 6.002], [5.086, 10.325, 9.736], [6.011, 9.189, 9.057], [6.351, 5.645, 12.806], [5.934, 4.643, 5.799], [2.359, 10.478, 5.736], [3.961, 5.355, 7.571], [3.424, 9.337, 5.314], [2.252, 0.192, 7.368], [2.692, 1.472, 5.142], [4.458, 0.77, 8.577], [8.807, 7.499, 6.461], [10.143, 7.243, 7.324], [4.354, 6.725, 5.387], [4.008, 9.433, 10.573], [9.5, 5.576, 9.204], [8.525, 3.334, 10.025], [9.003, 0.622, 8.044], [7.481, 0.161, 7.615], [4.135, 9.289, 18.427], [3.678, 5.878, 23.613], [4.828, 4.127, 24.038], [7.985, 9.421, 19.971], [7.864, 2.266, 19.856], [8.79, 10.787, 13.825], [5.117, 11.11, 18.623], [10.077, 4.137, 24.042], [0.834, 2.43, 18.648], [6.587, 7.692, 20.358], [0.621, 11.274, 16.673], [2.385, 4.134, 23.989], [6.661, 9.363, 18.28], [5.148, 5.878, 22.224], [9.029, 3.957, 19.768], [9.266, 9.284, 18.264], [5.147, 9.38, 22.222], [10.074, 11.136, 24.037], [2.703, 9.392, 19.956], [7.632, 11.134, 23.987], [7.674, 9.384, 22.03], [5.148, 2.381, 22.219], [6.555, 4.227, 20.351], [2.383, 11.131, 23.984], [8.535, 1.291, 18.038], [1.77, 9.394, 14.217], [2.427, 2.386, 22.03], [1.306, 4.252, 20.34], [2.425, 9.385, 22.025], [3.963, 6.234, 18.104], [4.825, 11.13, 24.034], [4.822, 7.628, 24.037], [1.292, 7.591, 20.415], [3.23, 5.499, 16.38], [1.013, 11.136, 22.512], [2.473, 2.352, 19.89], [7.676, 5.882, 22.032], [10.073, 7.633, 24.038], [7.944, 1.758, 15.144], [7.631, 7.637, 23.988], [6.507, 11.033, 20.29], [6.266, 4.13, 22.512], [0.02, 10.973, 18.595], [1.016, 4.137, 22.514], [9.328, 6.069, 18.382], [6.499, 5.978, 18.42], [7.677, 2.386, 22.031], [5.757, 11.181, 16.576], [7.635, 4.134, 23.989], [2.63, 5.9, 19.917], [3.675, 9.379, 23.61], [8.926, 9.383, 23.615], [7.981, 5.835, 19.907], [6.262, 7.63, 22.513], [8.929, 5.883, 23.616], [2.381, 7.635, 23.98], [3.681, 2.38, 23.613], [1.295, 9.303, 18.524], [0.069, 4.371, 18.33], [6.264, 11.132, 22.512], [-0.103, 9.385, 22.225], [1.296, 11.095, 20.339], [9.258, 3.714, 17.034], [1.826, 0.251, 11.971], [1.732, 4.058, 16.764], [8.929, 2.386, 23.616], [0.004, 7.676, 18.825], [-0.101, 2.389, 22.226], [2.426, 5.88, 22.028], [1.011, 7.634, 22.509], [2.088, 6.768, 15.452], [9.121, 11.121, 20.292], [-0.103, 5.884, 22.223], [3.798, 11.203, 20.185], [3.335, 1.686, 17.972], [5.284, 7.672, 18.816], [9.096, 7.673, 20.285], [8.37, 9.574, 15.314], [8.505, 3.648, 15.287], [7.654, 10.525, 16.811], [3.82, 7.572, 20.267], [6.206, 2.432, 18.589], [1.964, 7.528, 13.686], [1.355, 6.078, 18.332], [5.372, 4.247, 18.542], [6.594, 4.122, 14.883], [1.593, 4.237, 13.781], [8.153, 1.998, 12.206], [1.988, 2.109, 16.532], [5.387, 2.233, 15.128], [4.59, 3.885, 16.726], [0.172, 1.119, 13.956], [9.14, 9.005, 10.842], [3.732, 4.075, 19.682], [3.042, 2.196, 14.772], [8.174, 7.321, 11.642]]}, "run_times": ["melt and quench of 2 cells with the learned potential PET-MAD, 64 runs (167 atoms): 2,305 to 6,877 s each on 4 vCPUs (AMD EPYC, Intel Xeon).", "r²SCAN relaxation, 128 runs (167 atoms): 154 to 1,148 s each on 16 vCPUs (AMD EPYC, Intel Xeon).", "HSE06 single point, 4 runs (167 atoms): 559 to 958 s each on 16 vCPUs (AMD EPYC, Intel Xeon)."]}